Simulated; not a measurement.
{"formula": "PdAg4Au5", "space_group": "P-1", "property": "plasma frequency and Fermi velocity", "method": {"name": "r²SCAN", "program": "The DFT code and BoltzTraP2 26.3.1", "known_error": "In our tests on 28 metals, its plasma frequencies missed the measured ones by 13% in the median and were mostly too high, most of all in the magnets Fe and FeSn, at 1.7 and 2.6 times the measured."}, "notes": ["BoltzTraP2 interpolated the bands from 15042 irreducible k-points. The sums over the Fermi surface are at 300 K, without spin–orbit coupling. The plasma frequency is Drude's, unscreened. All electrons are taken to have one mean free path λ, which isn't calculated. Correlations that make electrons heavier are left out."], "caution": "The crystal's structure or ground state is in some doubt; see the notes after the results.", "structure": {"cell": {"a": 5.001, "b": 5.019, "c": 7.65, "alpha": 70.88, "beta": 70.91, "gamma": 80.5}, "sites": [["Pd", "1a", 0, 0, 0], ["Ag", "2i", 0.0994, 0.5018, 0.2981], ["Ag", "2i", 0.297, 0.4994, 0.9019], ["Au", "1h", 0.5, 0.5, 0.5], ["Au", "2i", 0.1982, 0.9989, 0.6039], ["Au", "2i", 0.4005, 0.0007, 0.1967]], "relaxed_in": "r²SCAN", "starting_structure": "a calculated one from the Alexandria database"}, "values": {"plasma_frequency_eV": 7.27, "rms_fermi_velocity_1e5_m_per_s": 11.2, "resistivity_times_mean_free_path_1e-16_ohm_m2": 10.7, "lowest_plasma_frequency_eV": 7.17, "highest_plasma_frequency_eV": 7.34, "resistivity_times_mean_free_path_along_best_axis_1e-16_ohm_m2": 10.4, "resistivity_times_mean_free_path_along_worst_axis_1e-16_ohm_m2": 11.0}, "ground_state": {"method": "r²SCAN", "program": "dft", "energy_above_hull_meV_per_atom": 13, "magnetic_order": "none"}, "notes_on_the_results": {"notes": ["The plasma frequency is 7.34 eV at 15° from [110], 7.31 at 13° from [1−1−1] and 7.17 at 30° from [1−11], with a root mean square of 7.27. On their own k-mesh, these sums have 0.27 states per eV and atom at the Fermi level.", "The resistivity times λ is 10.4 × 10⁻¹⁶ Ω m² at 19° from [110], 10.7 at 14° from [10−1] and 11.0 at 24° from the normal to the ac plane, with a harmonic mean of 10.7.", "The remaining notes are on the crystal's structure and ground state.", "Another structure of this formula, one from Alexandria in space group P4/mmm, lies 8 meV per atom below the crystal."]}, "run_times": {"this_property": ["r²SCAN single point with band energies, 33 runs (10 atoms, 300 k-points): from 17 s (bands at 320 k-points) to 63 s (bands at 677 k-points) on 16 vCPUs, summing to 14 min.", "BoltzTraP2, band interpolation and Boltzmann transport, 3 runs (10 atoms, 7 bands): from 12 s (244 irreducible k-points) to 23 s (1,842 irreducible k-points) on 4 vCPUs (AMD EPYC), summing to 48 s.", "BoltzTraP2, band interpolation and Boltzmann transport, 2 runs (10 atoms, 7 bands): 1.7 min (5,412 irreducible k-points) and 13 min (15,042 irreducible k-points) on 32 vCPUs.", "Together these used 11 vCPU-hours."]}}